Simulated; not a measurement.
{"formula": "Hf4Ru3Zn", "space_group": "Pmmm", "property": "relaxed structure and formation energy", "method": {"name": "r²SCAN", "program": "dft", "known_error": "On alloys and other crystals with few anions or none in our tests, it missed measured formation enthalpies by 0.05 eV per atom and volumes by 1.5% on average. Its competing phases and elements may have used any of our builds. Put on one zero, their energies agreed within 0.13 meV per atom in nine of ten, but about one magnetic run in fifty ended in another state."}, "notes": ["A learned potential took the relaxation's first steps, and DFT finished it. No distortion of lower symmetry was looked for, except any that an order of spins or orbitals brings, so the crystal may be unstable against one.", "The values with spin–orbit coupling rest on a further run, with no atom moved. All the others leave it out.", "The hull is built from a list of measured and predicted phases of these elements, in the same method. Most of those were relaxed by a learned potential and then loosely by DFT, which in a few left the potential's cell as it was.", "In our tests the cohesive energies of 22 transition metals missed by 0.4 eV per atom on average, and a compound carries its elements' errors in proportion.", "The states at the Fermi level are averaged over about 0.1 eV.", "A label such as Hf1 counts that element's sites, in the structure's order.", "The formation energy is relative to hcp Hf, hcp Ru and hcp Zn.", "Our list of phases has no other structure of this formula, so none was compared."], "values": {"formation_energy_eV_per_atom": -0.685, "energy_above_hull_meV_per_atom": 24, "cohesive_energy_eV_per_atom": 6.41, "band_gap_eV": 0.0, "states_at_fermi_level_per_eV_per_atom": 0.22, "unenhanced_sommerfeld_coefficient_mJ_per_K2_per_mol_of_atoms": 0.52, "density_g_per_cm3": 13.14, "volume_Å3_per_atom": 17.1, "magnetic_order": "none", "formation_energy_with_spin_orbit_eV_per_atom": -0.694, "band_gap_with_spin_orbit_eV": 0.0, "states_at_fermi_level_with_spin_orbit_per_eV_per_atom": 0.2, "dimensions_of_bonding": 3, "is_polar": false, "nearest_neighbours_Å": {"Hf–Ru": 2.78, "Hf–Zn": 2.81}, "neighbours": {"Hf1": "8 Ru at 2.81 Å and 6 Hf at 3.23 Å", "Hf2": "4 Zn at 2.81 Å, 4 Ru at 2.81 Å and 6 Hf (2 at 3.23 and 4 at 3.28 Å)", "Hf3": "6 Ru (2 at 2.78 and 4 at 2.81 Å), 2 Zn at 2.84 Å and 6 Hf (4 at 3.23 and 2 at 3.28 Å)", "Ru1": "8 Hf (4 at 2.78 and 4 at 2.81 Å) and 6 Ru (2 at 3.23 and 4 at 3.25 Å)", "Ru2": "8 Hf at 2.81 Å, 4 Ru (2 at 3.23 and 2 at 3.25 Å) and 2 Zn at 3.25 Å", "Zn": "8 Hf (4 at 2.81 and 4 at 2.84 Å), 2 Zn at 3.23 Å and 4 Ru at 3.25 Å"}, "lowest_mixture_of_other_formulas": [{"formula": "HfRu", "space_group": "Pm-3m", "share_of_atoms": 0.75, "formation_energy_eV_per_atom": -0.864, "structure_is_from": "the Materials Project"}, {"formula": "Hf6Zn7", "space_group": "R-3m", "share_of_atoms": 0.203, "formation_energy_eV_per_atom": -0.256, "structure_is_from": "OQMD"}, {"formula": "Hf2Zn", "space_group": "I4/mmm", "share_of_atoms": 0.047, "formation_energy_eV_per_atom": -0.202, "structure_is_from": "the Materials Project"}], "energy_above_that_mixture_meV_per_atom": 24}, "structure": {"cell": {"a": 3.232, "b": 4.595, "c": 9.207}, "sites": [["Hf", "1a", 0, 0, 0], ["Hf", "1c", 0, 0, 0.5], ["Hf", "2r", 0, 0.5, 0.2461], ["Ru", "1f", 0.5, 0.5, 0], ["Ru", "2s", 0.5, 0, 0.2497], ["Zn", "1h", 0.5, 0.5, 0.5]], "relaxed_in": "r²SCAN", "before_relaxation": {"source": "a calculated one from the Alexandria database", "space_group": "Pmmm", "cell": {"a": 3.238, "b": 4.624, "c": 9.269}, "sites": [["Hf", "1a", 0, 0, 0], ["Hf", "1c", 0, 0, 0.5], ["Hf", "2r", 0, 0.5, 0.2454], ["Ru", "1f", 0.5, 0.5, 0], ["Ru", "2s", 0.5, 0, 0.2498], ["Zn", "1h", 0.5, 0.5, 0.5]]}}, "notes_on_the_results": {"notes": ["No lower state came from starting with parallel spins.", "Its electrons could fill whole bands, but these overlap the next by at least 1.35 eV."]}, "run_times": {"relaxation_and_ground_state": ["The learned potential PET-MAD, first guess at the structure, which DFT may not use (8 atoms): 12 s on 4 vCPUs (AMD EPYC).", "r²SCAN single point, 5 runs (8 atoms): from 9 s (240 k-points, light settings) to 24 s (640 k-points) on 4 vCPUs (AMD EPYC), summing to 87 s.", "r²SCAN relaxation, 2 runs (8 atoms): 11 s (288 k-points, 6 steps) and 15 s (640 k-points, 4 steps) on 16 vCPUs (AMD EPYC).", "r²SCAN single point with band energies (8 atoms, 324 k-points, bands at 269 k-points): 12 s on 16 vCPUs (AMD EPYC).", "r²SCAN single point with density of states (8 atoms, 180 k-points, 1,440-point k-mesh for the density of states): 13 s on 16 vCPUs (AMD EPYC).", "r²SCAN+SOC single point with density of states (8 atoms, 180 k-points, 1,440-point k-mesh for the density of states): 40 s on 16 vCPUs (AMD EPYC).", "Together these used 31 vCPU-minutes."]}}